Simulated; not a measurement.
{"formula": "LaIBr2", "space_group": "Cmcm", "property": "refractive index and optical absorption", "method": {"name": "r²SCAN+rVV10 by independent particles, moved to HSE06's gap, without excitons, local fields, phonons or spin–orbit coupling", "program": "dft", "known_error": "In our tests on 54 crystals with direct gaps over 1.2 eV, it missed the refractive index measured below the gap by 3% on average, while Abbe numbers were about a quarter too high, and absorption near the edge was often only half the measured."}, "notes": ["If p, d or f levels of I form a band edge, spin–orbit coupling mixes them, which can brighten a weak or forbidden transition, though not one that parity forbids. r²SCAN+rVV10 misplaces the f levels of La, so the transitions from or to them are unreliable.", "The onsets share the error of HSE06's gap. In our tests on 150 semiconductors to which it gave 1 to 4 eV, HSE06 missed the measured gap by 0.3 eV on average, and was up to about 1 eV too narrow in ionic ones.", "Coordinates of k are in the reciprocal axes of the conventional cell.", "The remaining notes are on the crystal's structure and ground state.", "The gap of a halide in r²SCAN+rVV10 is typically 25 to 35% too narrow, by our tests.", "With spin–orbit coupling a gap in r²SCAN+rVV10 is usually too narrow, so it needn't be nearer the real one than the gap without."], "caution": "Some of these results are doubtful; see the notes after them.", "structure": {"cell": {"a": 4.429, "b": 12.568, "c": 9.321}, "sites": [["La", "4c", 0, 0.2524, 0.25], ["I", "4c", 0, 0.5644, 0.25], ["Br", "8f", 0, 0.1497, 0.5633]], "relaxed_in": "r²SCAN+rVV10", "starting_structure": "a calculated one, made by putting other elements into a structure from the Materials Project or the Crystallography Open Database and relaxing it with the learned potential PET-OMat"}, "values": {"refractive_index_at_long_wavelengths": 2.18, "electronic_permittivity": 4.77, "refractive_index_at_589_nm": 2.28, "refractive_index_at_589_nm_by_polarisation": {"along a": 2.34, "along b": 2.27, "along c": 2.23}, "birefringence_at_long_wavelengths": 0.092, "birefringence_at_589_nm": 0.111, "abbe_number": 17, "onset_of_direct_absorption_at_1_per_μm_eV": 3.59, "onset_above_band_gap_eV": 0.45, "onset_of_direct_absorption_at_10_per_μm_eV": 3.92, "direct_absorption_at_589_nm_per_μm": 0, "efficiency_of_an_ideal_solar_cell_0.5_μm_thick_by_direct_absorption_percent": 1.0}, "ground_state": {"method": "r²SCAN+rVV10", "program": "dft", "energy_above_hull_meV_per_atom": 12, "magnetic_order": "none"}, "notes_on_the_results": {"notes": ["Every transition is moved up by 0.56 eV, which makes the least direct gap 3.32 eV, as in HSE06. The band gap in HSE06 is 3.14 eV, and without phonons nothing is absorbed between the two.", "The transition across r²SCAN+rVV10's least direct gap, at the zone-boundary point k = (0, 1, 0), is forbidden or nearly so: its Kane energy 2|p|²/m is under 0.01 eV. The first transition at that point whose mean Kane energy is 1 eV or more lies 0.88 eV higher.", "The polarisations' onsets lie close together: their spread, from where one reaches 1 per μm to where all do, is 0.08 eV.", "Up to 10 eV, the mean ε₂, smoothed by 0.1 eV, has peaks of 6.8 at 5.9 eV and 7.7 at 6.6 eV.", "Sunlight (AM1.5G) offers 1.2 mA/cm² above the band gap of 3.14 eV, of which a film 500 nm thick on a mirror, with no reflection at its front, absorbs 0.4 by direct transitions. With only the radiative loss of a perfect absorber with that gap, a film's efficiency would be 1.0%.", "Spin–orbit coupling, which is left out, narrows the least direct gap by 0.11 eV, and may move the onsets by as much.", "The remaining notes are on the crystal's structure and ground state.", "The crystal's relaxation moved far from the starting structure.", "The crystal's strongest bonds, judged by their lengths, formed layers before its relaxation, and now form a three-dimensional network.", "Another structure of this formula, one from OQMD in space group P2_1/m, lies 11 meV per atom below the crystal."]}, "run_times": {"this_property": ["HSE06 single point with band energies (8 atoms, 40 k-points, bands at 3 k-points): 24 s on 16 vCPUs (Intel Xeon).", "r²SCAN+rVV10 single point with independent-particle optics (8 atoms, 81 k-points, 112 bands, k·p interpolation between the k-points): 87 s on 4 vCPUs (Intel Xeon).", "r²SCAN+rVV10 single point with independent-particle optics (8 atoms, 81 k-points, 1 k-point for the optics, 43 empty bands): 22 s on 4 vCPUs (Intel Xeon).", "Together these used 14 vCPU-minutes."]}}